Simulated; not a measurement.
{"formula": "HfZrTiAl", "space_group": "I-4m2", "property": "Bader charges", "method": {"name": "r²SCAN, with Bader's analysis of the density", "program": "our DFT code", "known_error": "In our tests on over 100 crystals, our DFT code's and VASP's mean charges of an element differed by 0.01 e in the median, and by about 0.3 e at most, in perchlorates, where our DFT code's match a calculation with all the electrons."}, "notes": ["A Bader charge is not an oxidation state: in a salt it's usually smaller, and in an alloy it also counts how the atoms share the space.", "Our own script averages the atoms' charges, and gives any maximum of the density on a bond between two like atoms of a non-metal or metalloid to those atoms.", "Electrons between the atoms, as in an electride, count as an atom's unless the density has a maximum there.", "The values leave out spin–orbit coupling."], "caution": "The crystal's structure or ground state is in some doubt; see the notes after the results.", "structure": {"cell": {"a": 4.155, "c": 9.021}, "sites": [["Hf", "2a", 0, 0, 0], ["Zr", "2c", 0, 0.5, 0.25], ["Ti", "2b", 0, 0, 0.5], ["Al", "2d", 0, 0.5, 0.75]], "relaxed_in": "r²SCAN", "starting_structure": "a calculated one from the Alexandria database"}, "values": {"mean_charges_e": {"Hf": 0.13, "Zr": 0.41, "Ti": 0.54, "Al": -1.08}, "mean_basin_volumes_Å3": {"Hf": 21.1, "Zr": 19.3, "Ti": 15.0, "Al": 22.4}}, "ground_state": {"method": "r²SCAN", "program": "our DFT code", "energy_above_hull_meV_per_atom": 72, "magnetic_order": "antiferromagnetic", "kind_of_order_is_decided_in_this_method": false}, "notes_on_the_results": {"notes": ["The remaining notes are on the crystal's structure and ground state.", "The magnetic order is undecided, since the lowest states are too close to rank with confidence. DFT often gives a metal weak moments that the real one lacks, so this one's may not be real."]}, "run_times": {"this_property": ["Our DFT code, r²SCAN single point with Bader charges (8 atoms, 1,600 k-points, spin-polarised): 3.5 min on 16 vCPUs (AMD EPYC)."]}}